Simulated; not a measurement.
{"formula": "Al10Si2O19", "space_group": "Pm", "property": "refractive index and optical absorption", "method": {"name": "r²SCAN by independent particles, moved to HSE06's gap, without excitons, local fields, phonons or spin–orbit coupling", "program": "dft", "known_error": "In our tests on 54 crystals with direct gaps over 1.2 eV, it missed the refractive index measured below the gap by 3% on average, while Abbe numbers were about a quarter too high, and absorption near the edge was often only half the measured."}, "notes": ["The remaining notes are on the crystal's structure and ground state.", "The gap in r²SCAN is typically 20 to 30% too narrow, by our tests."], "caution": "The crystal's structure or ground state is in some doubt; see the notes after the results.", "structure": {"cell": {"a": 7.392, "b": 2.907, "c": 16.04, "beta": 90.09}, "sites": [["Al", "1a", 0, 0, 0], ["Al", "1a", 0.0256, 0, 0.2399], ["Al", "1a", 0.0871, 0, 0.5488], ["Al", "1a", 0.5062, 0, 0.5267], ["Al", "1a", 0.5989, 0, 0.9764], ["Al", "1a", 0.897, 0, 0.8201], ["Al", "1b", 0.2395, 0.5, 0.3914], ["Al", "1b", 0.2623, 0.5, 0.8842], ["Al", "1b", 0.7388, 0.5, 0.1352], ["Al", "1b", 0.7685, 0.5, 0.6535], ["Si", "1a", 0.3919, 0, 0.6997], ["Si", "1a", 0.4129, 0, 0.2333], ["O", "1a", 0.1238, 0, 0.3416], ["O", "1a", 0.1278, 0, 0.8415], ["O", "1a", 0.229, 0, 0.1821], ["O", "1a", 0.3072, 0, 0.6049], ["O", "1a", 0.3785, 0, 0.4377], ["O", "1a", 0.4217, 0, 0.9029], ["O", "1a", 0.5979, 0, 0.1801], ["O", "1a", 0.6063, 0, 0.6854], ["O", "1a", 0.8134, 0, 0.9234], ["O", "1a", 0.8714, 0, 0.0901], ["O", "1a", 0.912, 0, 0.6215], ["O", "1b", 0.0923, 0.5, 0.4908], ["O", "1b", 0.1272, 0.5, 0.9827], ["O", "1b", 0.3403, 0.5, 0.7435], ["O", "1b", 0.4198, 0.5, 0.2897], ["O", "1b", 0.5917, 0.5, 0.0359], ["O", "1b", 0.6265, 0.5, 0.5494], ["O", "1b", 0.8432, 0.5, 0.765], ["O", "1b", 0.8971, 0.5, 0.2271]], "relaxed_in": "r²SCAN", "starting_structure": "a calculated one from the Materials Project"}, "values": {"refractive_index_at_long_wavelengths": 1.6, "electronic_permittivity": 2.56, "refractive_index_at_589_nm": 1.61, "refractive_index_at_589_nm_by_polarisation": {"at 21° from a": 1.6, "at 21° from c": 1.61, "along b": 1.62}, "birefringence_at_long_wavelengths": 0.014, "birefringence_at_589_nm": 0.014, "abbe_number": 77, "onset_of_direct_absorption_at_1_per_μm_eV": 6.54, "onset_above_band_gap_eV": 1.0, "onset_of_direct_absorption_at_10_per_μm_eV": 7.96, "direct_absorption_at_589_nm_per_μm": 0, "efficiency_of_an_ideal_solar_cell_0.5_μm_thick_by_direct_absorption_percent": 0.0}, "ground_state": {"method": "r²SCAN", "program": "dft", "energy_above_hull_meV_per_atom": 88, "magnetic_order": "none"}, "notes_on_the_results": {"notes": ["Every transition is moved up by 1.10 eV, which makes the least direct gap 5.54 eV, as in HSE06. That is also its band gap, to within 0.02 eV.", "The transition across r²SCAN's least direct gap, at Γ, is weak: its Kane energy 2|p|²/m is 0.02 eV, as a mean over polarisations. The first transition at that point whose mean Kane energy is 1 eV or more lies 1.40 eV higher.", "Direct absorption that is under 1 per μm, but can still matter in a thick piece, begins at the least direct gap of 5.54 eV.", "Some polarisation reaches 1 per μm at 6.47 eV, and at 6.81 eV all of them do, a spread of 0.34 eV. The first polarisation lies nearly perpendicular to the ab plane and the last at 21° from a, 61° apart.", "The onsets share the error of HSE06's gap. In our tests on crystals other than halides to which it gave 4 to 6 eV, HSE06 missed 14 measured band gaps by 0.4 eV on average, nearly always too narrow, and 28 edges of absorption by as much, either way.", "The remaining notes are on the crystal's structure and ground state.", "Another structure of this formula, one from the Materials Project in space group Pm too but with its atoms arranged differently, lies 13 meV per atom below the crystal."]}, "run_times": {"this_property": ["HSE06 single point with band energies (31 atoms, 24 k-points, bands at 5 k-points): 41 s on 16 vCPUs (AMD EPYC).", "r²SCAN single point with independent-particle optics (31 atoms, 48 k-points, 81 empty bands): 9.3 min on 4 vCPUs (AMD EPYC).", "r²SCAN single point with independent-particle optics (31 atoms, 48 k-points, 1 k-point for the optics, 49 empty bands): 18 s on 16 vCPUs (AMD EPYC).", "Together these used 53 vCPU-minutes."]}}